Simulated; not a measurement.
{"material": "amorphous Ca₀.₇Y₀.₃O₀.₈₄N₀.₂₁ on GaN", "family": "amorphous insulators on GaN and silicon carbide", "design": {"channel": "GaN", "host": "Ca", "guest": "Y", "share": 0.3, "nitrogen": 0.2}, "what": "one periodic stack of partly crystallised Ca₀.₇Y₀.₃O₀.₈₄N₀.₂₁ and GaN(0001), with two interfaces", "formula": "Ca39Ga120Y17H18N133O54", "method": "Quenched from the melt with the learned potential PET-MAD, and partly relaxed in r²SCAN with the channel's inner planes held. The barriers use this stack's line-up, HSE06 edges for the channel, and dielectric-dependent PBE0 edges for the vibrating glass. The channel is two mirrored halves, whose backs are capped with hydrogen and face each other across a gap.", "check_against_measurements": {"summary": "Barriers for holes were compared with 18 photoemission values from three groups, mostly of simple oxides on GaN. A change of insulator within one group's values was 0.63 eV off, against 1.03 eV for predicting no change, but among the metal oxides alone it was hardly better than predicting no change. Barriers for electrons failed the same check (1.6 eV off, no better than no change), and oxynitrides, the interface's own dipole and the other properties are unchecked.", "properties": {"barrier for holes": {"bar": "missed, with an error in a change of 0.63 eV, where 0.5 was allowed and predicting no change gives 1.03", "least_change_taken_as_resolved": "0.65 eV"}}, "failed": {"barrier for electrons": "an error in a change of 1.63 eV, against a bar of 0.50 and 1.60 for predicting no change"}}, "known_limit": "Against 12 measured cases on GaN and SiC, ten of this method's conduction edges were within about 0.8 eV, as often high as low. MgO's was about 3 eV too low, and that of an oxide of Al and Ti 1.5 eV too high. So a change in the barrier for electrons between insulators was no better than predicting none.", "caveats": ["By our own rule, a cell is partly crystallised if its cations' strongest Bragg peak is over half a perfect crystal's. Glassy ones have 0.15 to 0.4 of it, and some lie between.", "The hybrid's gaps of these glasses can miss those of real films by about 2 eV either way. Silica's is 9.9 eV against a measured 8.9 (Afanas'ev and Stesmans, 2000), and MgO's barriers on GaN are 2.3 eV for holes and 0.1 for electrons, against a measured 1.2 and 2.8 (Supardan and colleagues, 2019)."], "quench_ps": 13.8, "partly_crystallised": true, "strongest_bragg_peak_of_the_cations": 0.512, "barriers_ev": {"electrons": 0.068, "holes": -0.268}, "r2scan_gap_at_one_k_point_ev": 1.458, "largest_force_left_ev_angstrom": 0.093, "structure_from_learned_potential": {"lattice_angstrom": [[9.567, 5.524, 0.0], [-9.567, 5.524, 0.0], [0.0, 0.0, 53.804]], "sites_fractional": [["Ga", 0.9852, 0.484, 0.5217], ["Ga", 0.1772, 0.8251, 0.5225], ["Ga", 0.9909, 0.0127, 0.522], ["Ga", 0.1812, 0.3483, 0.5239], ["Ga", 0.321, 0.6818, 0.5215], ["Ga", 0.3186, 0.1511, 0.5228], ["Ga", 0.5054, 0.496, 0.5231], ["Ga", 0.6507, 0.8193, 0.5222], ["Ga", 0.5112, 0.011, 0.5228], ["Ga", 0.6649, 0.3334, 0.5138], ["Ga", 0.845, 0.6811, 0.5218], ["Ga", 0.85, 0.1547, 0.5229], ["N", 0.1472, 0.6511, 0.5075], ["N", 0.3384, 0.9985, 0.51], ["N", 0.1669, 0.1742, 0.5103], ["N", 0.3451, 0.5158, 0.5111], ["N", 0.4962, 0.8388, 0.5098], ["N", 0.4899, 0.3214, 0.5095], ["N", 0.6692, 0.6633, 0.5101], ["N", 0.8169, 0.9824, 0.5076], ["N", 0.6826, 0.1723, 0.5101], ["N", 0.8305, 0.5053, 0.5092], ["N", 0.0148, 0.8484, 0.5111], ["N", 0.0053, 0.3292, 0.5102], ["Ga", 0.1647, 0.665, 0.4724], ["Ga", 0.334, 0.9999, 0.4736], ["Ga", 0.1666, 0.1681, 0.4738], ["Ga", 0.3347, 0.5023, 0.4742], ["Ga", 0.5, 0.8339, 0.4735], ["Ga", 0.4959, 0.3319, 0.4727], ["Ga", 0.6671, 0.6667, 0.4737], ["Ga", 0.8312, 0.9975, 0.4725], ["Ga", 0.6688, 0.1644, 0.4729], ["Ga", 0.836, 0.5034, 0.4724], ["Ga", 0.0032, 0.8366, 0.4741], ["Ga", 0.0012, 0.3328, 0.4738], ["N", 0.0, 0.5, 0.4613], ["N", 0.1667, 0.8333, 0.4613], ["N", 0.0, 0.0, 0.4613], ["N", 0.1667, 0.3333, 0.4613], ["N", 0.3333, 0.6667, 0.4613], ["N", 0.3333, 0.1667, 0.4613], ["N", 0.5, 0.5, 0.4613], ["N", 0.6667, 0.8333, 0.4613], ["N", 0.5, 0.0, 0.4613], ["N", 0.6667, 0.3333, 0.4613], ["N", 0.8333, 0.6667, 0.4613], ["N", 0.8333, 0.1667, 0.4613], ["Ga", 0.0, 0.5, 0.4249], ["Ga", 0.1667, 0.8333, 0.4249], ["Ga", 0.0, 0.0, 0.4249], ["Ga", 0.1667, 0.3333, 0.4249], ["Ga", 0.3333, 0.6667, 0.4249], ["Ga", 0.3333, 0.1667, 0.4249], ["Ga", 0.5, 0.5, 0.4249], ["Ga", 0.6667, 0.8333, 0.4249], ["Ga", 0.5, 0.0, 0.4249], ["Ga", 0.6667, 0.3333, 0.4249], ["Ga", 0.8333, 0.6667, 0.4249], ["Ga", 0.8333, 0.1667, 0.4249], ["N", 0.1667, 0.6667, 0.413], ["N", 0.3333, 1.0, 0.413], ["N", 0.1667, 0.1667, 0.413], ["N", 0.3333, 0.5, 0.413], ["N", 0.5, 0.8333, 0.413], ["N", 0.5, 0.3333, 0.413], ["N", 0.6667, 0.6667, 0.413], ["N", 0.8333, 1.0, 0.413], ["N", 0.6667, 0.1667, 0.413], ["N", 0.8333, 0.5, 0.413], ["N", 0.0, 0.8333, 0.413], ["N", 1.0, 0.3333, 0.413], ["Ga", 0.1667, 0.6667, 0.3767], ["Ga", 0.3333, 1.0, 0.3767], ["Ga", 0.1667, 0.1667, 0.3767], ["Ga", 0.3333, 0.5, 0.3767], ["Ga", 0.5, 0.8333, 0.3767], ["Ga", 0.5, 0.3333, 0.3767], ["Ga", 0.6667, 0.6667, 0.3767], ["Ga", 0.8333, 1.0, 0.3767], ["Ga", 0.6667, 0.1667, 0.3767], ["Ga", 0.8333, 0.5, 0.3767], ["Ga", 0.0, 0.8333, 0.3767], ["Ga", 1.0, 0.3333, 0.3767], ["N", 0.0, 0.5, 0.3648], ["N", 0.1667, 0.8333, 0.3648], ["N", 0.0, 0.0, 0.3648], ["N", 0.1667, 0.3333, 0.3648], ["N", 0.3333, 0.6667, 0.3648], ["N", 0.3333, 0.1667, 0.3648], ["N", 0.5, 0.5, 0.3648], ["N", 0.6667, 0.8333, 0.3648], ["N", 0.5, 0.0, 0.3648], ["N", 0.6667, 0.3333, 0.3648], ["N", 0.8333, 0.6667, 0.3648], ["N", 0.8333, 0.1667, 0.3648], ["Ga", 0.0, 0.5, 0.3284], ["Ga", 0.1667, 0.8333, 0.3284], ["Ga", 0.0, 0.0, 0.3284], ["Ga", 0.1667, 0.3333, 0.3284], ["Ga", 0.3333, 0.6667, 0.3284], ["Ga", 0.3333, 0.1667, 0.3284], ["Ga", 0.5, 0.5, 0.3284], ["Ga", 0.6667, 0.8333, 0.3284], ["Ga", 0.5, 0.0, 0.3284], ["Ga", 0.6667, 0.3333, 0.3284], ["Ga", 0.8333, 0.6667, 0.3284], ["Ga", 0.8333, 0.1667, 0.3284], ["N", 0.1667, 0.6667, 0.3165], ["N", 0.3333, 1.0, 0.3165], ["N", 0.1667, 0.1667, 0.3165], ["N", 0.3333, 0.5, 0.3165], ["N", 0.5, 0.8333, 0.3165], ["N", 0.5, 0.3333, 0.3165], ["N", 0.6667, 0.6667, 0.3165], ["N", 0.8333, 1.0, 0.3165], ["N", 0.6667, 0.1667, 0.3165], ["N", 0.8333, 0.5, 0.3165], ["N", 0.0, 0.8333, 0.3165], ["N", 1.0, 0.3333, 0.3165], ["H", 0.3333, 1.0, 0.2975], ["H", 0.1667, 0.1667, 0.2975], ["H", 0.3333, 0.5, 0.2975], ["H", 0.5, 0.8333, 0.2975], ["H", 0.6667, 0.6667, 0.2975], ["H", 0.6667, 0.1667, 0.2975], ["H", 0.8333, 0.5, 0.2975], ["H", 0.0, 0.8333, 0.2975], ["H", 1.0, 0.3333, 0.2975], ["Ga", 0.9883, 0.4855, 0.9996], ["Ga", 0.1703, 0.8444, 0.9966], ["Ga", 0.9974, 0.0166, 0.0011], ["Ga", 0.1525, 0.3115, 0.0009], ["Ga", 0.3125, 0.6501, 0.9975], ["Ga", 0.3344, 0.1641, 0.9999], ["Ga", 0.4991, 0.5024, 0.9986], ["Ga", 0.6689, 0.8266, 0.0002], ["Ga", 0.5184, 0.003, 0.9938], ["Ga", 0.6687, 0.3328, 0.0078], ["Ga", 0.8412, 0.6692, 0.9983], ["Ga", 0.8557, 0.169, 0.999], ["N", 0.1546, 0.6667, 0.0099], ["N", 0.3461, 0.001, 0.0095], ["N", 0.1739, 0.1627, 0.0145], ["N", 0.3253, 0.4896, 0.0104], ["N", 0.4934, 0.8232, 0.0085], ["N", 0.5006, 0.3344, 0.0114], ["N", 0.6692, 0.6606, 0.0117], ["N", 0.8242, 0.9948, 0.0139], ["N", 0.6782, 0.1679, 0.0106], ["N", 0.8338, 0.5019, 0.013], ["N", 0.0027, 0.8439, 0.0099], ["N", 0.0036, 0.336, 0.0142], ["Ga", 0.1651, 0.6673, 0.047], ["Ga", 0.3353, 0.9993, 0.0467], ["Ga", 0.1674, 0.1663, 0.0495], ["Ga", 0.3318, 0.4988, 0.0474], ["Ga", 0.4986, 0.8319, 0.0464], ["Ga", 0.4974, 0.3336, 0.0487], ["Ga", 0.6674, 0.6659, 0.0478], ["Ga", 0.8323, 0.9993, 0.0491], ["Ga", 0.6679, 0.1631, 0.0481], ["Ga", 0.8361, 0.5029, 0.0492], ["Ga", 0.0013, 0.8355, 0.0471], ["Ga", 0.0003, 0.3337, 0.0492], ["N", 0.0, 0.5, 0.0602], ["N", 0.1667, 0.8333, 0.0602], ["N", 0.0, 0.0, 0.0602], ["N", 0.1667, 0.3333, 0.0602], ["N", 0.3333, 0.6667, 0.0602], ["N", 0.3333, 0.1667, 0.0602], ["N", 0.5, 0.5, 0.0602], ["N", 0.6667, 0.8333, 0.0602], ["N", 0.5, 0.0, 0.0602], ["N", 0.6667, 0.3333, 0.0602], ["N", 0.8333, 0.6667, 0.0602], ["N", 0.8333, 0.1667, 0.0602], ["Ga", 0.0, 0.5, 0.0965], ["Ga", 0.1667, 0.8333, 0.0965], ["Ga", 0.0, 0.0, 0.0965], ["Ga", 0.1667, 0.3333, 0.0965], ["Ga", 0.3333, 0.6667, 0.0965], ["Ga", 0.3333, 0.1667, 0.0965], ["Ga", 0.5, 0.5, 0.0965], ["Ga", 0.6667, 0.8333, 0.0965], ["Ga", 0.5, 0.0, 0.0965], ["Ga", 0.6667, 0.3333, 0.0965], ["Ga", 0.8333, 0.6667, 0.0965], ["Ga", 0.8333, 0.1667, 0.0965], ["N", 0.1667, 0.6667, 0.1084], ["N", 0.3333, 1.0, 0.1084], ["N", 0.1667, 0.1667, 0.1084], ["N", 0.3333, 0.5, 0.1084], ["N", 0.5, 0.8333, 0.1084], ["N", 0.5, 0.3333, 0.1084], ["N", 0.6667, 0.6667, 0.1084], ["N", 0.8333, 1.0, 0.1084], ["N", 0.6667, 0.1667, 0.1084], ["N", 0.8333, 0.5, 0.1084], ["N", 0.0, 0.8333, 0.1084], ["N", 1.0, 0.3333, 0.1084], ["Ga", 0.1667, 0.6667, 0.1448], ["Ga", 0.3333, 1.0, 0.1448], ["Ga", 0.1667, 0.1667, 0.1448], ["Ga", 0.3333, 0.5, 0.1448], ["Ga", 0.5, 0.8333, 0.1448], ["Ga", 0.5, 0.3333, 0.1448], ["Ga", 0.6667, 0.6667, 0.1448], ["Ga", 0.8333, 1.0, 0.1448], ["Ga", 0.6667, 0.1667, 0.1448], ["Ga", 0.8333, 0.5, 0.1448], ["Ga", 0.0, 0.8333, 0.1448], ["Ga", 1.0, 0.3333, 0.1448], ["N", 0.0, 0.5, 0.1567], ["N", 0.1667, 0.8333, 0.1567], ["N", 0.0, 0.0, 0.1567], ["N", 0.1667, 0.3333, 0.1567], ["N", 0.3333, 0.6667, 0.1567], ["N", 0.3333, 0.1667, 0.1567], ["N", 0.5, 0.5, 0.1567], ["N", 0.6667, 0.8333, 0.1567], ["N", 0.5, 0.0, 0.1567], ["N", 0.6667, 0.3333, 0.1567], ["N", 0.8333, 0.6667, 0.1567], ["N", 0.8333, 0.1667, 0.1567], ["Ga", 0.0, 0.5, 0.1931], ["Ga", 0.1667, 0.8333, 0.1931], ["Ga", 0.0, 0.0, 0.1931], ["Ga", 0.1667, 0.3333, 0.1931], ["Ga", 0.3333, 0.6667, 0.1931], ["Ga", 0.3333, 0.1667, 0.1931], ["Ga", 0.5, 0.5, 0.1931], ["Ga", 0.6667, 0.8333, 0.1931], ["Ga", 0.5, 0.0, 0.1931], ["Ga", 0.6667, 0.3333, 0.1931], ["Ga", 0.8333, 0.6667, 0.1931], ["Ga", 0.8333, 0.1667, 0.1931], ["N", 0.1667, 0.6667, 0.205], ["N", 0.3333, 1.0, 0.205], ["N", 0.1667, 0.1667, 0.205], ["N", 0.3333, 0.5, 0.205], ["N", 0.5, 0.8333, 0.205], ["N", 0.5, 0.3333, 0.205], ["N", 0.6667, 0.6667, 0.205], ["N", 0.8333, 1.0, 0.205], ["N", 0.6667, 0.1667, 0.205], ["N", 0.8333, 0.5, 0.205], ["N", 0.0, 0.8333, 0.205], ["N", 1.0, 0.3333, 0.205], ["H", 0.3333, 1.0, 0.2239], ["H", 0.1667, 0.1667, 0.2239], ["H", 0.3333, 0.5, 0.2239], ["H", 0.5, 0.8333, 0.2239], ["H", 0.6667, 0.6667, 0.2239], ["H", 0.6667, 0.1667, 0.2239], ["H", 0.8333, 0.5, 0.2239], ["H", 0.0, 0.8333, 0.2239], ["H", 1.0, 0.3333, 0.2239], ["Ca", 0.5359, 0.8749, 0.8824], ["Ca", 0.3665, 0.7231, 0.8283], ["O", 0.213, 0.729, 0.6951], ["O", 0.4672, 0.526, 0.6074], ["O", 0.7818, 0.6406, 0.8895], ["O", 0.7045, 0.6385, 0.6505], ["O", 0.6842, 0.9739, 0.6567], ["O", 0.7175, 0.3319, 0.6497], ["Y", 0.8238, 0.4672, 0.8977], ["N", 0.9318, 0.3581, 0.805], ["Ca", 0.5413, 0.5624, 0.8912], ["Ca", 0.7152, 0.2848, 0.947], ["O", 0.3457, 0.6474, 0.6515], ["O", 0.6426, 0.7936, 0.9165], ["O", 0.0555, 0.2754, 0.8629], ["O", 0.4711, 0.659, 0.8599], ["O", 0.4316, 0.3554, 0.8671], ["O", 0.2431, 0.5961, 0.9652], ["O", 0.2711, 0.101, 0.5567], ["Ca", 0.8545, 0.8762, 0.8917], ["O", 0.5455, 0.4613, 0.5551], ["Ca", 0.8221, 0.5192, 0.6804], ["O", 0.8502, 0.9869, 0.804], ["O", 0.0066, 0.8901, 0.8593], ["Y", 0.6899, 0.7705, 0.7967], ["O", 0.0074, 0.6258, 0.6492], ["Ca", 0.231, 0.433, 0.6264], ["O", 0.3411, 0.7827, 0.9121], ["O", 0.8902, 0.7234, 0.7013], ["Ca", 0.9205, 0.0791, 0.6324], ["Ca", 0.1115, 0.8386, 0.6776], ["O", 0.4524, 0.8693, 0.6016], ["O", 0.883, 0.7238, 0.5556], ["N", 0.4998, 0.8888, 0.7217], ["Y", 0.9082, 0.4185, 0.6246], ["O", 0.2641, 0.4915, 0.8181], ["Ca", 0.5546, 0.0809, 0.6313], ["N", 0.6662, 0.5817, 0.8177], ["Y", 0.3508, 0.9651, 0.576], ["Ca", 0.2169, 0.2496, 0.8892], ["N", 0.3444, 0.9554, 0.6542], ["Y", 0.6048, 0.4296, 0.6272], ["O", 0.8951, 0.5425, 0.7539], ["O", 0.1778, 0.8692, 0.9618], ["Ca", 0.3516, 0.3118, 0.5787], ["O", 0.7135, 0.2302, 0.9048], ["O", 0.2277, 0.4037, 0.5574], ["Ca", 0.5323, 0.0921, 0.7354], ["N", 0.7845, 0.5239, 0.6026], ["Y", 0.8478, 0.3399, 0.7366], ["N", 0.9315, 0.0913, 0.5518], ["Ca", 0.8476, 0.6514, 0.8486], ["N", 0.9509, 0.0944, 0.9175], ["Y", 0.6902, 0.6544, 0.5768], ["Y", 0.4502, 0.4863, 0.8354], ["O", 0.0096, 0.3248, 0.6483], ["Ca", 0.4248, 0.6662, 0.9403], ["Ca", 0.7793, 0.4327, 0.7916], ["Ca", 0.6936, 0.3058, 0.5752], ["O", 0.3094, 0.1288, 0.9136], ["O", 0.6828, 0.2396, 0.7092], ["Ca", 0.1138, 0.0452, 0.9461], ["O", 0.9609, 0.4487, 0.7019], ["O", 0.6834, 0.2238, 0.767], ["O", 0.6292, 0.4157, 0.9249], ["Ca", 0.0844, 0.3612, 0.9445], ["Y", 0.4722, 0.7434, 0.7523], ["N", 0.5839, 0.0405, 0.9595], ["Ca", 0.3696, 0.9666, 0.9372], ["Y", 0.906, 0.752, 0.627], ["O", 0.9296, 0.4096, 0.9673], ["O", 0.725, 0.8301, 0.9676], ["Y", 0.7471, 0.984, 0.9428], ["O", 0.4722, 0.214, 0.6068], ["O", 0.3147, 0.182, 0.9664], ["Ca", 0.0641, 0.6372, 0.9501], ["Ca", 0.2286, 0.0579, 0.6312], ["O", 0.662, 0.7191, 0.757], ["Ca", 0.7111, 0.6494, 0.944], ["Ca", 0.815, 0.6763, 0.7399], ["Ca", 0.1278, 0.5286, 0.674], ["O", 0.2526, 0.5899, 0.7524], ["O", 0.8011, 0.2173, 0.5999], ["Ca", 0.139, 0.4238, 0.7803], ["O", 0.8741, 0.6481, 0.9654], ["N", 0.2611, 0.7686, 0.5515], ["Ca", 0.4966, 0.1952, 0.8843], ["O", 0.1288, 0.1813, 0.6046], ["O", 0.4292, 0.9907, 0.8671], ["Y", 0.8205, 0.1551, 0.7864], ["N", 0.9999, 0.937, 0.6525], ["Y", 0.0177, 0.9883, 0.579], ["N", 0.3177, 0.4458, 0.9163], ["O", 0.5951, 0.7707, 0.556], ["Ca", 0.9506, 0.043, 0.8409], ["O", 0.181, 0.6617, 0.8542], ["O", 0.9583, 0.2517, 0.7561], ["Ca", 0.3528, 0.6441, 0.5758], ["Ca", 0.2055, 0.8614, 0.8714], ["Ca", 0.2463, 0.7559, 0.6276], ["Ca", 0.1147, 0.634, 0.7305], ["Ca", 0.6902, 0.9786, 0.5785], ["O", 0.1319, 0.8713, 0.5998], ["Ca", 0.0153, 0.3079, 0.5752], ["Y", 0.4167, 0.3407, 0.9385], ["O", 0.8705, 0.4573, 0.8597], ["Y", 0.0436, 0.4398, 0.8401], ["Ca", 0.0193, 0.6424, 0.5747], ["Y", 0.4241, 0.8493, 0.6819], ["Y", 0.8759, 0.1873, 0.889], ["Ca", 0.7871, 0.2089, 0.6772], ["O", 0.0149, 0.4894, 0.9147], ["O", 0.5042, 0.5224, 0.9643], ["N", 0.0067, 0.1622, 0.9755], ["O", 0.1298, 0.5305, 0.6026], ["Ca", 0.5678, 0.7407, 0.632], ["O", 0.9235, 0.4326, 0.5546], ["O", 0.5096, 0.7962, 0.7928], ["N", 0.8155, 0.8636, 0.6012], ["Ca", 0.2227, 0.5778, 0.8925], ["O", 0.7753, 0.9962, 0.8688], ["O", 0.555, 0.07, 0.5564], ["Ca", 0.8048, 0.8336, 0.678]]}, "structure_after_r2scan": {"lattice_angstrom": [[9.567, 5.524, 0.0], [-9.567, 5.524, 0.0], [0.0, 0.0, 53.804]], "sites_fractional": [["Ga", 0.9844, 0.4845, 0.5219], ["Ga", 0.1763, 0.8249, 0.5227], ["Ga", 0.99, 0.0133, 0.5222], ["Ga", 0.1798, 0.3487, 0.5241], ["Ga", 0.3207, 0.6817, 0.5216], ["Ga", 0.3179, 0.1517, 0.523], ["Ga", 0.5049, 0.4962, 0.5232], ["Ga", 0.6499, 0.8197, 0.5224], ["Ga", 0.5103, 0.0118, 0.5228], ["Ga", 0.665, 0.3342, 0.5144], ["Ga", 0.8436, 0.6813, 0.5221], ["Ga", 0.849, 0.1552, 0.5231], ["N", 0.1473, 0.6515, 0.5076], ["N", 0.3374, 0.9988, 0.5101], ["N", 0.1661, 0.1745, 0.5104], ["N", 0.3444, 0.5158, 0.5112], ["N", 0.4955, 0.8392, 0.5099], ["N", 0.4897, 0.3219, 0.5097], ["N", 0.6685, 0.6638, 0.5102], ["N", 0.8164, 0.9829, 0.5076], ["N", 0.6817, 0.1726, 0.5102], ["N", 0.8303, 0.5062, 0.5093], ["N", 0.0135, 0.8482, 0.5114], ["N", 0.0044, 0.3299, 0.5103], ["Ga", 0.1645, 0.6649, 0.4725], ["Ga", 0.3339, 0.9999, 0.4738], ["Ga", 0.1665, 0.1683, 0.4739], ["Ga", 0.3346, 0.5025, 0.4744], ["Ga", 0.4999, 0.8341, 0.4736], ["Ga", 0.496, 0.3318, 0.4729], ["Ga", 0.6671, 0.6668, 0.4738], ["Ga", 0.831, 0.9975, 0.4726], ["Ga", 0.6689, 0.1647, 0.4731], ["Ga", 0.8358, 0.5035, 0.4726], ["Ga", 0.0032, 0.8367, 0.4743], ["Ga", 0.0013, 0.3329, 0.4739], ["N", 0.0, 0.5, 0.4613], ["N", 0.1667, 0.8333, 0.4613], ["N", 0.0, 0.0, 0.4613], ["N", 0.1667, 0.3333, 0.4613], ["N", 0.3333, 0.6667, 0.4613], ["N", 0.3333, 0.1667, 0.4613], ["N", 0.5, 0.5, 0.4613], ["N", 0.6667, 0.8333, 0.4613], ["N", 0.5, 0.0, 0.4613], ["N", 0.6667, 0.3333, 0.4613], ["N", 0.8333, 0.6667, 0.4613], ["N", 0.8333, 0.1667, 0.4613], ["Ga", 0.0, 0.5, 0.4249], ["Ga", 0.1667, 0.8333, 0.4249], ["Ga", 0.0, 0.0, 0.4249], ["Ga", 0.1667, 0.3333, 0.4249], ["Ga", 0.3333, 0.6667, 0.4249], ["Ga", 0.3333, 0.1667, 0.4249], ["Ga", 0.5, 0.5, 0.4249], ["Ga", 0.6667, 0.8333, 0.4249], ["Ga", 0.5, 0.0, 0.4249], ["Ga", 0.6667, 0.3333, 0.4249], ["Ga", 0.8333, 0.6667, 0.4249], ["Ga", 0.8333, 0.1667, 0.4249], ["N", 0.1667, 0.6667, 0.413], ["N", 0.3333, 1.0, 0.413], ["N", 0.1667, 0.1667, 0.413], ["N", 0.3333, 0.5, 0.413], ["N", 0.5, 0.8333, 0.413], ["N", 0.5, 0.3333, 0.413], ["N", 0.6667, 0.6667, 0.413], ["N", 0.8333, 1.0, 0.413], ["N", 0.6667, 0.1667, 0.413], ["N", 0.8333, 0.5, 0.413], ["N", 0.0, 0.8333, 0.413], ["N", 1.0, 0.3333, 0.413], ["Ga", 0.1667, 0.6667, 0.3767], ["Ga", 0.3333, 1.0, 0.3767], ["Ga", 0.1667, 0.1667, 0.3767], ["Ga", 0.3333, 0.5, 0.3767], ["Ga", 0.5, 0.8333, 0.3767], ["Ga", 0.5, 0.3333, 0.3767], ["Ga", 0.6667, 0.6667, 0.3767], ["Ga", 0.8333, 1.0, 0.3767], ["Ga", 0.6667, 0.1667, 0.3767], ["Ga", 0.8333, 0.5, 0.3767], ["Ga", 0.0, 0.8333, 0.3767], ["Ga", 1.0, 0.3333, 0.3767], ["N", 0.0, 0.5, 0.3648], ["N", 0.1667, 0.8333, 0.3648], ["N", 0.0, 0.0, 0.3648], ["N", 0.1667, 0.3333, 0.3648], ["N", 0.3333, 0.6667, 0.3648], ["N", 0.3333, 0.1667, 0.3648], ["N", 0.5, 0.5, 0.3648], ["N", 0.6667, 0.8333, 0.3648], ["N", 0.5, 0.0, 0.3648], ["N", 0.6667, 0.3333, 0.3648], ["N", 0.8333, 0.6667, 0.3648], ["N", 0.8333, 0.1667, 0.3648], ["Ga", 0.0, 0.5, 0.3284], ["Ga", 0.1667, 0.8333, 0.3284], ["Ga", 0.0, 0.0, 0.3284], ["Ga", 0.1667, 0.3333, 0.3284], ["Ga", 0.3333, 0.6667, 0.3284], ["Ga", 0.3333, 0.1667, 0.3284], ["Ga", 0.5, 0.5, 0.3284], ["Ga", 0.6667, 0.8333, 0.3284], ["Ga", 0.5, 0.0, 0.3284], ["Ga", 0.6667, 0.3333, 0.3284], ["Ga", 0.8333, 0.6667, 0.3284], ["Ga", 0.8333, 0.1667, 0.3284], ["N", 0.1667, 0.6667, 0.3165], ["N", 0.3333, 1.0, 0.3165], ["N", 0.1667, 0.1667, 0.3165], ["N", 0.3333, 0.5, 0.3165], ["N", 0.5, 0.8333, 0.3165], ["N", 0.5, 0.3333, 0.3165], ["N", 0.6667, 0.6667, 0.3165], ["N", 0.8333, 1.0, 0.3165], ["N", 0.6667, 0.1667, 0.3165], ["N", 0.8333, 0.5, 0.3165], ["N", 0.0, 0.8333, 0.3165], ["N", 1.0, 0.3333, 0.3165], ["H", 0.3333, 1.0, 0.2975], ["H", 0.1667, 0.1667, 0.2975], ["H", 0.3333, 0.5, 0.2975], ["H", 0.5, 0.8333, 0.2975], ["H", 0.6667, 0.6667, 0.2975], ["H", 0.6667, 0.1667, 0.2975], ["H", 0.8333, 0.5, 0.2975], ["H", 0.0, 0.8333, 0.2975], ["H", 1.0, 0.3333, 0.2975], ["Ga", 0.9885, 0.4862, 0.9999], ["Ga", 0.1699, 0.8458, 0.9969], ["Ga", 0.9975, 0.0175, 0.0012], ["Ga", 0.1531, 0.313, 0.0009], ["Ga", 0.3123, 0.6515, 0.9978], ["Ga", 0.3342, 0.1657, 0.9997], ["Ga", 0.499, 0.5038, 0.9987], ["Ga", 0.6686, 0.8281, 0.0003], ["Ga", 0.5173, 0.0051, 0.994], ["Ga", 0.6696, 0.3338, 0.0078], ["Ga", 0.8407, 0.6698, 0.9984], ["Ga", 0.8561, 0.1704, 0.9991], ["N", 0.1542, 0.6676, 0.0102], ["N", 0.3455, 0.0026, 0.0097], ["N", 0.1741, 0.1638, 0.0145], ["N", 0.3257, 0.491, 0.0106], ["N", 0.4932, 0.8246, 0.0086], ["N", 0.5011, 0.3353, 0.0112], ["N", 0.6693, 0.6622, 0.0117], ["N", 0.8246, 0.9959, 0.0139], ["N", 0.6785, 0.1687, 0.0108], ["N", 0.8342, 0.5031, 0.0131], ["N", 0.0022, 0.8446, 0.0101], ["N", 0.004, 0.3367, 0.0143], ["Ga", 0.1649, 0.6674, 0.047], ["Ga", 0.3353, 0.9997, 0.0466], ["Ga", 0.1675, 0.1664, 0.0494], ["Ga", 0.3317, 0.4988, 0.0473], ["Ga", 0.4984, 0.8321, 0.0463], ["Ga", 0.4974, 0.3337, 0.0485], ["Ga", 0.6676, 0.6662, 0.0478], ["Ga", 0.8321, 0.9994, 0.0491], ["Ga", 0.6679, 0.1631, 0.048], ["Ga", 0.836, 0.5031, 0.0492], ["Ga", 0.0011, 0.8356, 0.0471], ["Ga", 0.0003, 0.3338, 0.0493], ["N", 0.0, 0.5, 0.0602], ["N", 0.1667, 0.8333, 0.0602], ["N", 0.0, 0.0, 0.0602], ["N", 0.1667, 0.3333, 0.0602], ["N", 0.3333, 0.6667, 0.0602], ["N", 0.3333, 0.1667, 0.0602], ["N", 0.5, 0.5, 0.0602], ["N", 0.6667, 0.8333, 0.0602], ["N", 0.5, 0.0, 0.0602], ["N", 0.6667, 0.3333, 0.0602], ["N", 0.8333, 0.6667, 0.0602], ["N", 0.8333, 0.1667, 0.0602], ["Ga", 0.0, 0.5, 0.0965], ["Ga", 0.1667, 0.8333, 0.0965], ["Ga", 0.0, 0.0, 0.0965], ["Ga", 0.1667, 0.3333, 0.0965], ["Ga", 0.3333, 0.6667, 0.0965], ["Ga", 0.3333, 0.1667, 0.0965], ["Ga", 0.5, 0.5, 0.0965], ["Ga", 0.6667, 0.8333, 0.0965], ["Ga", 0.5, 0.0, 0.0965], ["Ga", 0.6667, 0.3333, 0.0965], ["Ga", 0.8333, 0.6667, 0.0965], ["Ga", 0.8333, 0.1667, 0.0965], ["N", 0.1667, 0.6667, 0.1084], ["N", 0.3333, 1.0, 0.1084], ["N", 0.1667, 0.1667, 0.1084], ["N", 0.3333, 0.5, 0.1084], ["N", 0.5, 0.8333, 0.1084], ["N", 0.5, 0.3333, 0.1084], ["N", 0.6667, 0.6667, 0.1084], ["N", 0.8333, 1.0, 0.1084], ["N", 0.6667, 0.1667, 0.1084], ["N", 0.8333, 0.5, 0.1084], ["N", 0.0, 0.8333, 0.1084], ["N", 1.0, 0.3333, 0.1084], ["Ga", 0.1667, 0.6667, 0.1448], ["Ga", 0.3333, 1.0, 0.1448], ["Ga", 0.1667, 0.1667, 0.1448], ["Ga", 0.3333, 0.5, 0.1448], ["Ga", 0.5, 0.8333, 0.1448], ["Ga", 0.5, 0.3333, 0.1448], ["Ga", 0.6667, 0.6667, 0.1448], ["Ga", 0.8333, 1.0, 0.1448], ["Ga", 0.6667, 0.1667, 0.1448], ["Ga", 0.8333, 0.5, 0.1448], ["Ga", 0.0, 0.8333, 0.1448], ["Ga", 1.0, 0.3333, 0.1448], ["N", 0.0, 0.5, 0.1567], ["N", 0.1667, 0.8333, 0.1567], ["N", 0.0, 0.0, 0.1567], ["N", 0.1667, 0.3333, 0.1567], ["N", 0.3333, 0.6667, 0.1567], ["N", 0.3333, 0.1667, 0.1567], ["N", 0.5, 0.5, 0.1567], ["N", 0.6667, 0.8333, 0.1567], ["N", 0.5, 0.0, 0.1567], ["N", 0.6667, 0.3333, 0.1567], ["N", 0.8333, 0.6667, 0.1567], ["N", 0.8333, 0.1667, 0.1567], ["Ga", 0.0, 0.5, 0.1931], ["Ga", 0.1667, 0.8333, 0.1931], ["Ga", 0.0, 0.0, 0.1931], ["Ga", 0.1667, 0.3333, 0.1931], ["Ga", 0.3333, 0.6667, 0.1931], ["Ga", 0.3333, 0.1667, 0.1931], ["Ga", 0.5, 0.5, 0.1931], ["Ga", 0.6667, 0.8333, 0.1931], ["Ga", 0.5, 0.0, 0.1931], ["Ga", 0.6667, 0.3333, 0.1931], ["Ga", 0.8333, 0.6667, 0.1931], ["Ga", 0.8333, 0.1667, 0.1931], ["N", 0.1667, 0.6667, 0.205], ["N", 0.3333, 1.0, 0.205], ["N", 0.1667, 0.1667, 0.205], ["N", 0.3333, 0.5, 0.205], ["N", 0.5, 0.8333, 0.205], ["N", 0.5, 0.3333, 0.205], ["N", 0.6667, 0.6667, 0.205], ["N", 0.8333, 1.0, 0.205], ["N", 0.6667, 0.1667, 0.205], ["N", 0.8333, 0.5, 0.205], ["N", 0.0, 0.8333, 0.205], ["N", 1.0, 0.3333, 0.205], ["H", 0.3333, 1.0, 0.2239], ["H", 0.1667, 0.1667, 0.2239], ["H", 0.3333, 0.5, 0.2239], ["H", 0.5, 0.8333, 0.2239], ["H", 0.6667, 0.6667, 0.2239], ["H", 0.6667, 0.1667, 0.2239], ["H", 0.8333, 0.5, 0.2239], ["H", 0.0, 0.8333, 0.2239], ["H", 1.0, 0.3333, 0.2239], ["Ca", 0.5328, 0.8835, 0.8828], ["Ca", 0.3664, 0.7375, 0.8287], ["O", 0.2157, 0.7393, 0.6944], ["O", 0.4641, 0.5288, 0.6072], ["O", 0.7807, 0.6517, 0.8901], ["O", 0.6974, 0.6445, 0.6499], ["O", 0.668, 0.9766, 0.6582], ["O", 0.7129, 0.3356, 0.6502], ["Y", 0.8189, 0.476, 0.8982], ["N", 0.9312, 0.3802, 0.8051], ["Ca", 0.5392, 0.573, 0.8913], ["Ca", 0.7126, 0.2905, 0.9469], ["O", 0.3392, 0.6465, 0.6507], ["O", 0.6372, 0.7991, 0.9165], ["O", 0.0512, 0.2864, 0.8631], ["O", 0.4706, 0.6713, 0.8599], ["O", 0.4321, 0.3677, 0.8666], ["O", 0.24, 0.5964, 0.9658], ["O", 0.2707, 0.1037, 0.5569], ["Ca", 0.8512, 0.8869, 0.8918], ["O", 0.5434, 0.4626, 0.5554], ["Ca", 0.8136, 0.5131, 0.6835], ["O", 0.8492, 0.0084, 0.8043], ["O", 0.0048, 0.904, 0.8596], ["Y", 0.6924, 0.7916, 0.7967], ["O", 0.0051, 0.6301, 0.6494], ["Ca", 0.2254, 0.4355, 0.6268], ["O", 0.337, 0.7876, 0.9131], ["O", 0.8834, 0.7286, 0.7012], ["Ca", 0.9182, 0.0865, 0.6325], ["Ca", 0.1068, 0.8412, 0.6773], ["O", 0.4483, 0.8696, 0.6015], ["O", 0.8791, 0.7239, 0.5559], ["N", 0.501, 0.9212, 0.7219], ["Y", 0.9045, 0.4226, 0.6256], ["O", 0.2653, 0.5055, 0.8187], ["Ca", 0.5526, 0.0862, 0.631], ["N", 0.6717, 0.6008, 0.8175], ["Y", 0.3469, 0.9654, 0.5761], ["Ca", 0.2173, 0.2609, 0.8882], ["N", 0.3413, 0.962, 0.6537], ["Y", 0.6026, 0.4349, 0.6277], ["O", 0.898, 0.5664, 0.7543], ["O", 0.1741, 0.8701, 0.9622], ["Ca", 0.3496, 0.3144, 0.5791], ["O", 0.7081, 0.2375, 0.9048], ["O", 0.2239, 0.4044, 0.5575], ["Ca", 0.5358, 0.1284, 0.7343], ["N", 0.7823, 0.5277, 0.6032], ["Y", 0.855, 0.3658, 0.7379], ["N", 0.9279, 0.0928, 0.552], ["Ca", 0.8485, 0.6641, 0.8492], ["N", 0.9446, 0.1027, 0.9181], ["Y", 0.6862, 0.6562, 0.5772], ["Y", 0.4527, 0.5023, 0.8352], ["O", 0.005, 0.3286, 0.6491], ["Ca", 0.4193, 0.6695, 0.9404], ["Ca", 0.778, 0.4562, 0.7923], ["Ca", 0.6871, 0.307, 0.5763], ["O", 0.3058, 0.1373, 0.9131], ["O", 0.6896, 0.2847, 0.7086], ["Ca", 0.1101, 0.0538, 0.9458], ["O", 0.9718, 0.4685, 0.7038], ["O", 0.6851, 0.2453, 0.7664], ["O", 0.6258, 0.4228, 0.925], ["Ca", 0.0796, 0.3623, 0.9443], ["Y", 0.4761, 0.7739, 0.7529], ["N", 0.5801, 0.0459, 0.9599], ["Ca", 0.3646, 0.9735, 0.9374], ["Y", 0.9021, 0.7551, 0.6273], ["O", 0.9268, 0.4105, 0.9678], ["O", 0.7203, 0.8336, 0.9675], ["Y", 0.7401, 0.9869, 0.9427], ["O", 0.4734, 0.2214, 0.6063], ["O", 0.3149, 0.1833, 0.9662], ["Ca", 0.0618, 0.6389, 0.9506], ["Ca", 0.2241, 0.0611, 0.631], ["O", 0.6624, 0.7432, 0.757], ["Ca", 0.7084, 0.6537, 0.9439], ["Ca", 0.8134, 0.6959, 0.74], ["Ca", 0.1278, 0.5367, 0.6746], ["O", 0.2586, 0.6184, 0.7537], ["O", 0.7969, 0.2192, 0.6008], ["Ca", 0.1419, 0.4476, 0.781], ["O", 0.8691, 0.6481, 0.9654], ["N", 0.2563, 0.7686, 0.5518], ["Ca", 0.4941, 0.2031, 0.8838], ["O", 0.1236, 0.1848, 0.6048], ["O", 0.4257, 0.9982, 0.8673], ["Y", 0.8213, 0.1773, 0.7867], ["N", 0.996, 0.9411, 0.6522], ["Y", 0.0123, 0.9898, 0.5794], ["N", 0.3131, 0.4518, 0.9164], ["O", 0.5927, 0.7717, 0.556], ["Ca", 0.9462, 0.0576, 0.8414], ["O", 0.1788, 0.6762, 0.8541], ["O", 0.9642, 0.2746, 0.7568], ["Ca", 0.3482, 0.6452, 0.5763], ["Ca", 0.2013, 0.8745, 0.8702], ["Ca", 0.2418, 0.7588, 0.628], ["Ca", 0.1228, 0.659, 0.7306], ["Ca", 0.6856, 0.9789, 0.5787], ["O", 0.1279, 0.8739, 0.5999], ["Ca", 0.0116, 0.31, 0.5757], ["Y", 0.4128, 0.3451, 0.9382], ["O", 0.8702, 0.4699, 0.8606], ["Y", 0.0412, 0.4535, 0.8404], ["Ca", 0.0141, 0.6421, 0.5753], ["Y", 0.4281, 0.8659, 0.682], ["Y", 0.8738, 0.1995, 0.8895], ["Ca", 0.7747, 0.2111, 0.6784], ["O", 0.0089, 0.4946, 0.915], ["O", 0.5027, 0.5242, 0.9645], ["N", 0.0075, 0.1637, 0.9758], ["O", 0.1236, 0.5308, 0.6029], ["Ca", 0.5588, 0.7421, 0.632], ["O", 0.9208, 0.4336, 0.5547], ["O", 0.5112, 0.8153, 0.7937], ["N", 0.8108, 0.8675, 0.6011], ["Ca", 0.2162, 0.5866, 0.8928], ["O", 0.7714, 0.0069, 0.8696], ["O", 0.5514, 0.0695, 0.5565], ["Ca", 0.7995, 0.8363, 0.6775]]}, "definitions": "The barrier for holes is the channel's valence edge less the insulator's, and that for electrons is the insulator's conduction edge less the channel's. By our own rule, the glass's valence edge passes over one filled level for every 20 anions, which in oxides usually puts it 0.2 to 0.7 eV under the highest, and with nitrogen can put it further. Its conduction edge passes over up to as many empty levels that are spread over fewer than ten atoms.", "run_times": ["r²SCAN and HSE06 on the channel's crystal (4 atoms): 11 s on 16 vCPUs (Intel Xeon).", "melt, quench and vibrations of the glass with PET-MAD, 6 runs (108 atoms): 2,046 to 4,787 s each on 4 vCPUs (AMD EPYC).", "r²SCAN relaxation of the glass in the DFT code, 6 runs (108 atoms): 193 to 735 s each on 16 vCPUs (Intel Xeon).", "levels of the glass in the DFT code, once with HSE06 and twice with dielectric-dependent PBE0, 6 runs (108 atoms): 384 to 557 s each on 16 vCPUs (Intel Xeon).", "melt and quench of the insulator on the channel with PET-MAD, 10 runs (291 atoms): 634 to 2,072 s each on 16 vCPUs (AMD EPYC, Intel Xeon).", "r²SCAN relaxation of the stack in the DFT code, 10 runs (381 atoms): 616 to 2,050 s each on 16 vCPUs (AMD EPYC, Intel Xeon)."]}